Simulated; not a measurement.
{"formula": "SrTiO3", "space_group": "Imma", "property": "point defect", "of": {"defect": "interstitial H"}, "method": {"name": "HSE06 supercell at one k-point, with the atoms held where r²SCAN left them after a search in PBEsol, and corrected for its size", "program": "VASP 6.6.1, with our DFT code for the band gap and the permittivities, and pydefect 0.10.1 for the correction", "known_error": "Hydrogen's levels were 0.09 eV from measured ones on average in eight semiconductors, though in wide gaps it came out deep where a shallow state is also seen."}, "notes": ["Only its likeliest places were calculated, so a lower one may have been missed. Only the nearest neighbours are listed, so longer bonds may be left out.", "A shallow level's depth isn't the hybrid's own, since the model takes its mass and permittivity from the study in r²SCAN. In such a compound of Ti, HSE06's gap may be too wide as well as too narrow, and the levels' depths err with it.", "The remaining notes are on the crystal's structure and ground state.", "The gap in r²SCAN is typically 20 to 30% too narrow, by our tests."], "caution": "Some of these results are doubtful; see the notes after them.", "values": {"host_band_gap_eV": 3.38, "stable_charges": [1, 0], "transition_levels": [{"charges": "+1/0", "above_valence_band_eV": 3.38, "below_conduction_band_eV": 0.0, "kind": "shallow donor"}]}, "structure": {"cell": {"a": 5.522, "b": 7.805, "c": 5.53}, "sites": [["Sr", "4e", 0, 0.25, 0.5003], ["Ti", "4a", 0, 0, 0], ["O", "4e", 0, 0.25, 0.0228], ["O", "8g", 0.25, 0.5115, 0.25]], "relaxed_in": "r²SCAN", "starting_structure": "a calculated one from the Open Quantum Materials Database"}, "ground_state": {"method": "r²SCAN", "program": "our DFT code", "energy_above_hull_meV_per_atom": 0, "magnetic_order": "none"}, "notes_on_the_results": {"notes": ["By its imaginary polar vibration the perfect crystal would distort at 0 K, and these numbers are for the undistorted form.", "Charges from +1 to −1 were calculated, in a supercell of 60 atoms whose images lie 9.6 Å apart. There, at one mean-value k-point, away from Γ, VASP relaxed eleven defect structures with PBEsol, and then, with r²SCAN, the best at each charge that the defect held. A relaxation stops, often at its first step in the second functional, once it is predicted to gain under 4 meV more in the first or 8 meV in the second, and that gain is counted. One that runs out of steps may have up to 50 meV left. The size correction (after Kumagai and Oba) uses a static permittivity taken as over 200. In our DFT code's perturbation theory with r²SCAN a polar vibration is imaginary, at 91i cm⁻¹, so the crystal has no static permittivity of its own, and that vibration is taken as real and very soft.", "VASP then ran HSE06 on two of the defect's structures and on the perfect cell, with the atoms held. Those are the states that were stable in r²SCAN or might become so, and the hybrid hasn't tested any other charge. The valence-band top is the perfect cell's highest level, moved by r²SCAN's step from its k-point to the true top, and the gap of 3.4 eV is HSE06's by our DFT code.", "As the Fermi level rises through the gap, the defect's charge goes from +1 to 0. (+1/0) is shallow: no deeper state of its electron was found, and a hydrogen-like model with a calculated band mass of 0.85 free-electron masses binds it by under 0.01 eV. No negative state was found to be stable in the gap.", "Counting from the valence-band top, the study from r²SCAN's energies, in the same gap, has (+1/0) shallow, under 0.01 eV from the conduction-band bottom by a hydrogen-like model.", "At a charge of +1, it has 1 O at 0.97 Å.", "In HSE06 some of the charge is in a band at a charge of 0, so that state is left out.", "These further numbers aren't settled. A state at a charge of 0 isn't counted, since some of the charge is in a band. If it is counted, then by HSE06's own states, at +1 and 0, (+1/0) lies 0.16 eV inside the conduction band. The energy of so spread an electron depends on the cell. At its one k-point, the perfect crystal's lowest empty level lies 0.35 eV above the conduction-band bottom, and the electron gains up to 0.18 eV by exchange with itself.", "The remaining notes are on the crystal's structure and ground state.", "The crystal's relaxation began in space group Pnma with 20 atoms in the primitive cell, and ended within 0.03 Å of the higher symmetry of space group Imma."]}, "run_times": {"this_property": ["Our DFT code, r²SCAN single point, 2 runs (10 atoms): 5 s (4×4×4 k-mesh) and 11 s (300 k-points) on 4 vCPUs (Intel Xeon).", "Our DFT code, HSE06 single point with band energies (10 atoms, 4×4×4 k-mesh, bands at 4 k-points): 26 s on 16 vCPUs (Intel Xeon).", "Our DFT code, r²SCAN single point with band energies (10 atoms, 6×6×6 k-mesh, bands at 4 k-points): 8 s on 4 vCPUs (Intel Xeon).", "Our DFT code, r²SCAN DFPT Γ-point phonons, permittivity and Born charges with their ground state (10 atoms, 5×5×5 k-mesh, further k-points of its own for the field's response): 18 s on 16 vCPUs (AMD EPYC).", "pydefect, finite-size charge corrections, 14 runs: 2 to 3 s each on 4 vCPUs, summing to 29 s.", "Its runs, timed or not, include those on the perfect crystal, and the semilocal search for the defect's structures."]}}